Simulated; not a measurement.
{"formula": "Na2PaSe3", "space_group": "C2/m", "property": "magnetic ground state among collinear orders", "method": {"name": "r²SCAN+rVV10", "program": "dft", "known_error": "On compounds of Ce, Yb and the actinides in our tests, it told rightly whether a magnet has a net moment or is an antiferromagnet in 29 of 41, and gave moments to 30 of 43 that have no magnetic order. Its competing phases and elements may have used any of our builds. Put on one zero, their energies agreed within 0.13 meV per atom in nine of ten, but about one magnetic run in fifty ended in another state."}, "notes": ["The moments are spins alone, and a site's is that within a sphere whose radius is about 0.4 of its atom's shortest bond.", "The values with spin–orbit coupling rest on a further run, with no atom moved and the spins started along c. All the others leave it out.", "Few compounds of Pa have been made, so a missing competing phase is likelier than usual.", "A partly filled 5f shell has several states in r²SCAN, and a calculation can end in one that is up to 0.1 eV per atom above the lowest, with another gap and another ranking of the magnetic orders.", "The moments on protactinium are the spins alone, without the orbital moment, which opposes the spin and is usually as large or larger. The real moments on protactinium, and their order, may be quite different, or they may vanish.", "The fillings of the 5f orbitals in these states weren't compared, so some of the difference between them may not be a coupling of the spins.", "r²SCAN puts the filled 5f levels of protactinium too high and the empty ones too low, so the real gap may be much wider than r²SCAN's.", "With spin–orbit coupling a gap in r²SCAN+rVV10 is usually too narrow, so it needn't be nearer the real one than the gap without."], "caution": "Some of these results are doubtful; see the notes after them.", "values": {"magnetic_order": "antiferromagnetic", "kind_of_order_is_decided_in_this_method": true, "net_moment_μB_per_formula_unit": 0.0, "site_moments_μB": {"Pa": [0.98, -0.98]}, "with_spin_orbit": {"sizes_of_spin_moments_μB": {"Pa": 0.89}}, "without_it_on_the_same_k_points": {"sizes_of_spin_moments_μB": {"Pa": 0.98}}, "list_of_orders": [{"order": "spins opposed in all of the Pa–Pa pairs at 4.11 Å, all at 4.28 Å, none at 7.24 Å and all at 7.28 Å", "energy_meV_per_magnetic_atom": -125}, {"order": "the ground state's order (spins opposed in all of the Pa–Pa pairs at 4.11 Å, all at 4.28 Å, 1/3 at 7.24 Å and none at 7.28 Å)", "energy_meV_per_magnetic_atom": -125}, {"order": "spins opposed in all of the Pa–Pa pairs at 4.11 Å, none at 4.28 Å, 2/3 at 7.24 Å and all at 7.28 Å", "energy_meV_per_magnetic_atom": -123}, {"order": "spins opposed in all of the Pa–Pa pairs at 4.11 Å, none at 4.28 Å, all at 7.24 Å and none at 7.28 Å", "energy_meV_per_magnetic_atom": -123}, {"order": "parallel spins", "energy_meV_per_magnetic_atom": 0}]}, "structure": {"cell": {"a": 7.296, "b": 12.63, "c": 7.243, "beta": 109.69}, "sites": [["Na", "2a", 0, 0, 0], ["Na", "2d", 0, 0.5, 0.5], ["Na", "4g", 0, 0.339, 0], ["Pa", "4h", 0, 0.1673, 0.5], ["Se", "4i", 0.2297, 0, 0.7371], ["Se", "8j", 0.246, 0.1748, 0.264]], "relaxed_in": "r²SCAN+rVV10", "starting_structure": "a calculated one from the Open Quantum Materials Database"}, "ground_state": {"method": "r²SCAN+rVV10", "program": "dft", "energy_above_hull_meV_per_atom": 0}, "notes_on_the_results": {"notes": ["By their coarse meshes of k-points, the list's energies can be several meV off.", "Spins are opposed in all of the Pa–Pa pairs at 4.20 Å and in all at 4.23 Å. The spins form alternating (010) layers, 2.1 to 4.2 Å apart.", "This is the lowest state found from 13 collinear starts. The list's distances and energies, per Pa, are from rougher runs with fewer k-points, on the structure relaxed from parallel spins. With the two compared states relaxed and with the full k-points, this state lies 144 meV per Pa below parallel spins. The list leaves out further states, from −123 up."]}}